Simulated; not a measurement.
{"material": "RuO₂ on SiGe(110)", "family": "metallic compounds on silicon and germanium", "design": {"semiconductor": "SiGe", "face": "(110)", "contact": "RuO2"}, "name": "RuO₂ on SiGe(110)", "semiconductor": "SiGe", "semiconductor_face": "(110)", "contact": "RuO2", "contact_structure": "rutile type", "contact_space_group": "P4_2/mnm", "spin": "none, so any magnetic order is left out", "terminating_element": null, "segregated_element": null, "method": "Periodic cells of alternating semiconductor and contact, each with two interfaces and its own orientation of the contact, which takes the strain. The learned potential PET-MAD chose each cell's endings and arrangement. Our DFT code then relaxed all but the semiconductor's middle in r²SCAN (PAW, 480 eV). A barrier joins r²SCAN's Fermi level to the bulk's HSE06 band edges through the electrostatic potential in that middle, with spin–orbit coupling in the valence edge. It and the interface energy are means of the cell's two interfaces. The interface energy is against the bulk semiconductor and the strained contact, whose strain energy is the learned potential's, at the chemical potentials given, and against the pure element for any added atoms. A relaxation has settled once its forces are under 0.12 eV/Å and the next step promises under 0.03 eV, or once they are under 0.35 eV/Å and two steps have gained under 0.03 eV.", "check_against_measurements": {"summary": "This method failed its comparison with measurements on such contacts. Against published barriers of 12 compound contacts on Si and Ge, half of them sputtered nitrides and most with one reading, it was 0.30 eV off (root mean square). The difference between two contacts was 0.36 eV off, which is worse than the 0.26 eV of predicting none, and had the right sign in only 7 of 18 pairs that differ by 0.2 eV or more. Three of the nitrides, including the worst miss, had an amorphous layer at the interface, which the calculation lacks, but it fails without them too. SiGe and interface energies are unchecked. So these values are this method's, and aren't known to be a real contact's.", "properties": {}}, "notes": ["every interface is clean and at 0 K; the search lets the outer 3 to 4 Å of each crystal mix, which for a reactive metal can take up most or all of the contact, as that may be only 11 Å thick", "the search is short and can miss the lowest arrangement, and the barriers have no image lowering or band bending", "the k-mesh is shifted to leave out the zone's centre, so states at a band's very edge aren't sampled; a negative barrier means that the Fermi level lies in the band, and its size is rough", "VASP supplied the band edges' small steps from the k-mesh to the true extrema, and the spin–orbit shift", "SiGe is an ordered crystal, which stands for the alloy with equal parts"], "caution": "Some of these results are doubtful; see the notes after them.", "electron_barrier_eV": 0.91, "hole_barrier_eV": 0.12, "hse06_band_gap_eV": 1.03, "interface_energy_J_per_m2": -4.03, "values_are": "means over the cells", "cells_without_a_result": 0, "barrier_standard_error_eV": 0.22, "barrier_standard_error_is": "from the difference between a cell's two interfaces", "chemical_potentials_against_the_elements_eV": {"Si": 0.01, "Ge": 0.01, "Ru": -1.78, "O": -0.88}, "cells": [{"contact_face": "(100)", "contact_strains_percent": [3.0, 1.1], "area_angstrom2": 43.5, "formula": "Ge24O46Ru18Si26", "electron_barrier_eV": 0.91, "hole_barrier_eV": 0.12, "interface_energy_J_per_m2": -4.03, "rough_electron_barriers_at_the_semiconductors_upper_and_lower_faces_from_the_field_in_its_middle_eV": [0.7, 1.13], "depth_of_the_deepest_atom_whose_bonding_differs_from_the_bulks_angstrom": 3.8, "k_mesh": [6, 4, 1], "largest_force_eV_per_angstrom": 0.149, "relaxation_settled": true, "thickest_mixed_layer_angstrom": 2.8, "contact_atoms": 64, "contact_atoms_over_3.6_angstrom_from_the_semiconductors": 31, "structure_from_the_learned_potential": {"lattice_angstrom": [[0.0, 5.545, 0.0], [-7.841, 0.0, 0.0], [-3.393, 2.03, 39.075]], "species": ["O", "O", "O", "O", "O", "O", "Ru", "Ru", "Ru", "O", "O", "O", "O", "Ge", "O", "Si", "O", "Si", "Ge", "O", "O", "Ge", "Si", "Ge", "Si", "Si", "Si", "Ge", "Ge", "Si", "Si", "Ge", "Ge", "Si", "Si", "Ge", "Ge", "Si", "Si", "Ge", "Ge", "Si", "Si", "Ge", "Ge", "Si", "Si", "Ge", "Ge", "Si", "Si", "Ge", "Ge", "Si", "Si", "Ge", "Ge", "Si", "Si", "Ge", "Ge", "Ge", "O", "Ge", "O", "Si", "Si", "O", "O", "O", "Si", "Si", "O", "O", "O", "Ru", "Ru", "Ru", "O", "O", "O", "O", "O", "O", "Ru", "Ru", "Ru", "O", "O", "O", "O", "O", "O", "Ru", "Ru", "Ru", "O", "O", "O", "O", "O", "O", "Ru", "Ru", "Ru", "O", "O", "O", "O", "O", "O", "Ru", "Ru", "Ru"], "cartesian_positions_angstrom": [[-5.995, 3.723, -15.83], [-3.369, 5.63, -15.823], [-0.734, 1.917, -15.746], [-3.348, 2.869, -15.414], [-0.786, 4.706, -15.382], [-5.984, 0.932, -15.28], [-5.105, 2.623, -14.568], [-2.588, 4.481, -14.559], [-7.779, 0.701, -14.465], [-4.358, 4.279, -13.713], [-1.796, 0.591, -13.418], [-6.878, 2.333, -13.186], [-1.736, 3.221, -12.999], [-0.077, 4.123, -12.816], [-4.032, 1.778, -12.722], [-2.378, 1.785, -12.474], [-5.97, 0.223, -12.217], [-5.644, 1.83, -12.06], [-5.021, 4.254, -12.031], [-0.145, 4.274, -10.991], [-3.64, 4.706, -10.996], [-1.93, 1.426, -10.009], [-0.043, 5.457, -9.852], [-5.896, 1.344, -9.72], [-3.83, 5.622, -9.638], [-1.932, 2.758, -7.96], [-5.904, 2.807, -7.846], [-0.025, 4.185, -7.82], [-3.891, 4.129, -7.788], [-3.911, 0.002, -5.871], [-0.006, 0.012, -5.873], [-5.879, 1.396, -5.89], [-1.956, 1.403, -5.932], [-1.96, 2.772, -3.921], [-5.881, 2.772, -3.921], [-3.921, 4.158, -3.921], [0.0, 4.158, -3.921], [0.0, 0.0, -1.96], [-3.921, 0.0, -1.96], [-1.96, 1.386, -1.96], [-5.881, 1.386, -1.96], [-5.881, 2.772, 0.0], [-1.96, 2.772, 0.0], [0.0, 4.158, 0.0], [-3.921, 4.158, 0.0], [-3.921, 0.0, 1.96], [0.0, 0.0, 1.96], [-5.881, 1.386, 1.96], [-1.96, 1.386, 1.96], [-1.96, 2.772, 3.921], [-5.881, 2.772, 3.921], [-3.921, 4.158, 3.921], [0.0, 4.158, 3.921], [0.012, -0.043, 5.984], [-3.931, -0.016, 5.908], [-1.958, 1.33, 5.833], [-5.879, 1.403, 5.856], [-5.779, 2.807, 7.821], [-2.048, 2.627, 7.818], [-3.856, 4.201, 7.943], [-0.052, 3.967, 7.981], [-5.964, 0.748, 8.909], [-0.345, 4.482, 9.754], [-2.091, 1.642, 9.961], [-4.959, 0.388, 10.413], [-3.49, 5.273, 10.163], [-0.085, 0.509, 10.185], [-3.179, 4.347, 11.594], [-7.477, 0.897, 11.799], [-5.193, 2.546, 12.071], [-3.696, 3.124, 12.564], [-6.111, 1.25, 12.612], [-2.677, 1.901, 12.678], [0.009, 3.519, 12.756], [-5.253, -0.043, 12.885], [-0.801, 1.974, 13.524], [-6.148, 3.811, 13.592], [-3.315, 0.131, 13.571], [-3.994, 3.744, 14.086], [-6.643, 1.851, 14.105], [-1.496, 0.241, 14.311], [-4.056, 1.076, 15.037], [-1.501, 2.97, 14.99], [-6.77, 4.826, 15.03], [-0.736, 4.648, 15.794], [-5.895, 0.857, 15.87], [-3.271, 2.705, 15.853], [-5.119, 2.546, 16.64], [-2.547, 4.404, 16.634], [0.104, 0.736, 16.639], [0.081, 3.502, 17.173], [-5.13, 5.317, 17.218], [-2.507, 1.627, 17.209], [-5.945, 3.692, 18.015], [-3.319, -0.012, 18.03], [-0.702, 1.862, 18.018], [-6.743, 2.069, 18.858], [-4.134, 3.904, 18.866], [-1.508, 0.216, 18.864], [-6.748, 4.836, 19.365], [-4.127, 1.137, 19.37], [-1.514, 2.995, 19.365], [-0.704, 4.619, 20.211], [-5.933, 0.914, 20.206], [-3.317, 2.764, 20.207], [-5.11, 2.529, 21.066], [-2.504, 4.379, 21.068], [0.112, 0.698, 21.062], [0.102, 3.469, 21.552], [-5.105, 5.3, 21.533], [-2.504, 1.613, 21.542], [-5.92, 3.689, 22.387], [-3.319, -0.01, 22.399], [-0.718, 1.852, 22.409]]}, "structure_relaxed_in_r2scan": {"lattice_angstrom": [[0.0, 5.545, 0.0], [-7.841, 0.0, 0.0], [-3.367, 1.984, 39.031]], "species": ["O", "O", "O", "O", "O", "O", "Ru", "Ru", "Ru", "O", "O", "O", "O", "Ge", "O", "Si", "O", "Si", "Ge", "O", "O", "Ge", "Si", "Ge", "Si", "Si", "Si", "Ge", "Ge", "Si", "Si", "Ge", "Ge", "Si", "Si", "Ge", "Ge", "Si", "Si", "Ge", "Ge", "Si", "Si", "Ge", "Ge", "Si", "Si", "Ge", "Ge", "Si", "Si", "Ge", "Ge", "Si", "Si", "Ge", "Ge", "Si", "Si", "Ge", "Ge", "Ge", "O", "Ge", "O", "Si", "Si", "O", "O", "O", "Si", "Si", "O", "O", "O", "Ru", "Ru", "Ru", "O", "O", "O", "O", "O", "O", "Ru", "Ru", "Ru", "O", "O", "O", "O", "O", "O", "Ru", "Ru", "Ru", "O", "O", "O", "O", "O", "O", "Ru", "Ru", "Ru", "O", "O", "O", "O", "O", "O", "Ru", "Ru", "Ru"], "cartesian_positions_angstrom": [[-6.017, 3.762, -15.804], [-3.384, 5.655, -15.807], [-0.75, 1.955, -15.727], [-3.37, 2.892, -15.402], [-0.8, 4.736, -15.378], [-6.002, 0.96, -15.264], [-5.131, 2.648, -14.566], [-2.597, 4.507, -14.563], [-7.794, 0.726, -14.454], [-4.348, 4.299, -13.722], [-1.833, 0.624, -13.432], [-6.892, 2.326, -13.157], [-1.758, 3.243, -12.992], [-0.076, 4.12, -12.784], [-4.069, 1.818, -12.716], [-2.412, 1.808, -12.461], [-5.964, 0.246, -12.206], [-5.669, 1.862, -11.991], [-5.029, 4.277, -12.044], [-0.117, 4.228, -10.962], [-3.646, 4.682, -11.006], [-1.928, 1.404, -10.008], [-0.04, 5.435, -9.836], [-5.898, 1.309, -9.688], [-3.83, 5.592, -9.638], [-1.924, 2.753, -7.952], [-5.898, 2.795, -7.826], [-0.02, 4.179, -7.805], [-3.887, 4.121, -7.784], [-3.905, -0.002, -5.868], [-0.004, 0.012, -5.866], [-5.876, 1.387, -5.88], [-1.953, 1.397, -5.93], [-1.96, 2.772, -3.921], [-5.881, 2.772, -3.921], [-3.921, 4.158, -3.921], [0.0, 4.158, -3.921], [0.0, 0.0, -1.96], [-3.921, 0.0, -1.96], [-1.96, 1.386, -1.96], [-5.881, 1.386, -1.96], [-5.881, 2.772, 0.0], [-1.96, 2.772, 0.0], [0.0, 4.158, 0.0], [-3.921, 4.158, 0.0], [-3.921, 0.0, 1.96], [0.0, 0.0, 1.96], [-5.881, 1.386, 1.96], [-1.96, 1.386, 1.96], [-1.96, 2.772, 3.921], [-5.881, 2.772, 3.921], [-3.921, 4.158, 3.921], [0.0, 4.158, 3.921], [-0.017, -0.031, 5.987], [-3.943, -0.004, 5.89], [-1.982, 1.357, 5.85], [-5.904, 1.393, 5.84], [-5.813, 2.787, 7.798], [-2.098, 2.708, 7.805], [-3.975, 4.282, 7.958], [-0.074, 3.954, 7.952], [-5.833, 0.705, 8.891], [-0.325, 4.448, 9.759], [-2.004, 1.516, 9.82], [-4.898, 0.529, 10.503], [-3.5, 5.292, 10.212], [0.026, 0.46, 10.145], [-3.172, 4.31, 11.559], [-7.412, 0.889, 11.738], [-5.162, 2.554, 12.108], [-3.661, 3.111, 12.574], [-6.044, 1.214, 12.561], [-2.638, 1.892, 12.661], [0.027, 3.527, 12.744], [-5.229, -0.092, 12.897], [-0.766, 1.976, 13.535], [-6.153, 3.796, 13.609], [-3.288, 0.12, 13.592], [-3.949, 3.719, 14.091], [-6.606, 1.786, 14.058], [-1.46, 0.212, 14.285], [-4.049, 1.07, 15.044], [-1.474, 2.961, 14.996], [-6.749, 4.794, 15.056], [-0.709, 4.63, 15.799], [-5.881, 0.859, 15.865], [-3.26, 2.707, 15.853], [-5.113, 2.554, 16.635], [-2.533, 4.403, 16.625], [0.115, 0.737, 16.638], [0.087, 3.493, 17.162], [-5.115, 5.316, 17.202], [-2.498, 1.613, 17.188], [-5.938, 3.684, 18.006], [-3.311, -0.019, 18.018], [-0.698, 1.85, 18.009], [-6.739, 2.06, 18.854], [-4.122, 3.902, 18.864], [-1.508, 0.211, 18.866], [-6.742, 4.827, 19.338], [-4.125, 1.133, 19.342], [-1.513, 2.987, 19.342], [-0.697, 4.606, 20.191], [-5.927, 0.905, 20.188], [-3.315, 2.754, 20.189], [-5.102, 2.52, 21.057], [-2.493, 4.363, 21.065], [0.121, 0.682, 21.048], [0.122, 3.455, 21.521], [-5.09, 5.289, 21.504], [-2.493, 1.605, 21.514], [-5.898, 3.678, 22.371], [-3.306, -0.019, 22.38], [-0.702, 1.841, 22.384]]}}], "notes_on_the_results": {"notes": ["the chemical potentials given are in the middle of the range that the two crystals allow; the search could add or remove atoms at those, as if from a reservoir, and the interface energy includes what that gained; had the two crystals been their only source, with pure elements left over, the same cells would give about −2.4 J/m², or less if those elements reacted in turn", "at hole barriers under 0.13 eV the Fermi level is inside r²SCAN's own valence band, whose holes may hold the barrier up", "in its cell the two crystals have mixed, so the interface isn't abrupt: the barrier there is that of the mixed layer found, and not of the contact's own crystal and face, and the interface energy includes the heat of that reaction, as far as this thin cell and short search let it go"]}, "run_times": ["structure search with the learned potential PET-MAD (114 atoms): 746 s on 16 vCPUs (AMD EPYC).", "r²SCAN relaxation in our DFT code (114 atoms): 103 s on 16 vCPUs (AMD EPYC).", "r²SCAN single point in our DFT code (114 atoms): 706 s on 16 vCPUs (AMD EPYC)."]}